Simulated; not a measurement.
{"formula": "Sr3Ag3Zn2", "space_group": "Cmcm", "property": "optical response and colour of a metal", "method": {"name": "r²SCAN", "program": "dft", "known_error": "In our tests on 21 metals, its reflectance near 633 nm missed the measured one by 4 percentage points in the median, but by 19 to 28 in copper, TiN and AuAl₂, and in an earlier test by 38 in VN."}, "notes": ["The spectrum is that of independent particles, without local fields or spin–orbit coupling. The free electrons' damping isn't calculated, but taken as 0.1 eV. The transitions between bands are smeared by 0.1 eV, and their lifetimes, which would smooth peaks and dips, are left out.", "A reflectance is a flat surface's at normal incidence, and the colour is that of its mirror reflection in daylight. They and ε are means over polarisations. The film is free-standing and has that mean ε, and the sunlight is AM1.5G. The sphere is far smaller than the wavelength, and a value for a range is a mean over photon energy.", "r²SCAN puts the filled d bands of Ag too high, so any transitions from them begin too low, in a true metal by some tenths of an eV.", "The lowest plasmon is taken as the first energy at which ε₁ rises through zero with an ε₂ under 2, or under 5 if that zero is sharp. The strongest peak of energy loss can lie far higher."], "values": {"unscreened_plasma_energy_of_free_electrons_eV": 3.35, "least_unscreened_plasma_energy_over_polarisations_eV": 2.55, "polarisation_of_plasmon_and_onset": "along a", "lowest_plasmon_eV": 4.35, "interband_onset_eV": null, "width_of_clear_window_above_plasmon_eV": 0.0, "reflectance_percent": {"450 nm": 68, "550 nm": 69, "633 nm": 69, "650 nm": 69}, "permittivity_at_633_nm": {"ε1": -11, "ε2": 13}, "interband_ε2": {"0.5 eV": 90, "0.75 eV": 51, "1 eV": 39, "1.25 eV": 24, "1.5 eV": 17, "2 eV": 12, "3 eV": 3.9, "5 eV": 2.9}, "plasmonic_quality_−ε1/ε2_at_633_nm": 0.86, "colour_CIELAB": {"L*": 86, "a*": 0, "b*": 1, "C*": 1}, "sunlight_absorbed_by_an_opaque_piece_percent": 30, "daylight_through_a_10_nm_film_percent": 36, "width_of_hyperbolic_range_eV": 0.0, "absorption_of_a_small_sphere_in_water_um2_per_um3": {"400 to 700 nm": 31, "700 to 1350 nm": 5.0}, "mean_interband_ε2_from_800_to_2500_nm": 40}, "structure": {"cell": {"a": 4.676, "b": 11.396, "c": 15.868}, "sites": [["Sr", "4c", 0, 0.1186, 0.25], ["Sr", "8f", 0, 0.4061, 0.104], ["Ag", "4c", 0, 0.8171, 0.25], ["Ag", "8f", 0, 0.1199, 0.0392], ["Zn", "8f", 0, 0.297, 0.5972]], "relaxed_in": "r²SCAN", "starting_structure": "a calculated one from the Alexandria database"}, "ground_state": {"method": "r²SCAN", "program": "dft", "energy_above_hull_meV_per_atom": 11, "magnetic_order": "none"}, "notes_on_the_results": {"notes": ["The free electrons' plasma energy is 3.35 eV (3.9 along a, 2.6 along b and 3.4 along c). The plasmon is given for light polarised along a, where the crystal conducts best. With the transitions between bands, the lowest plasmon lies at 4.35 eV, where that polarisation's ε₁ rises through zero and ε₂, with the free electrons' part, is 1.8. By axis, the lowest plasmons are: 4.35 eV along a, 4.78 eV along b and 4.73 eV along c.", "Up to 8 eV, the mean ε₂ of the transitions between bands has a local peak of 3.6 at 5.4 eV. For light polarised along a, the ε₂ of the transitions between bands is already over 1 at 0.3 eV, the lowest energy that is looked at, so no onset is given. It is over 1 at the plasmon, so no clear window, in which it would stay under 1, opens there.", "At 633 nm, by axis, ε is −14 + 11i along a, −9.9 + 18i along b and −9.5 + 11i along c. Depending on the polarisation, it reflects 75% along a, 65% along b and 67% along c, a contrast of 10 points.", "Between 0.5 and 5 eV, a small sphere of it in water absorbs with its most prominent peak at 3.54 eV, where its cross-section for each volume is 123 μm² per μm³ and ε is −2.6 + 2.4i for the polarisation that absorbs most. The sphere's plasmon needs ε₁ near −3.5 and a small ε₂.", "From 4.36 eV to 4.78 eV, ε₁ is negative for one polarisation and positive for another, and that is the widest of several such stretches. But to count as hyperbolic it has to be larger in size than ε₂ in both, and no such range is 0.05 eV wide. Within that stretch it comes nearest at 4.60 eV, where ε is 0.80 + 2.3i along a, −0.65 + 1.8i along b and −0.47 + 1.9i along c."]}, "run_times": {"this_property": ["r²SCAN single point with independent-particle optics (16 atoms, 160 k-points, 40-point k-mesh for the optics, 260 bands, k·p interpolation between the k-points): 73 s on 16 vCPUs (AMD EPYC)."]}}